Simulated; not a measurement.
{"formula": "MgAs2", "space_group": "I4_122", "property": "band gap under pressure", "method": {"name": "r²SCAN, from cells of slightly less and more volume with the shape and atoms relaxed, at 0 K", "program": "dft", "known_error": "In our tests of r²SCAN on nine mostly stiff crystals without moments, the gap's dE/d ln V was on average 1.0 eV from the measured one and its dE/dP 7 meV per GPa, though a soft crystal's error per GPa can be many times that."}, "notes": ["The remaining notes are on the crystal's structure and ground state.", "The gap in r²SCAN is typically 20 to 30% too narrow, by our tests."], "caution": "Some of these results are doubtful; see the notes after them.", "values": {"gap_slope_with_pressure_meV_per_GPa": 18.1, "gap_slope_with_log_volume_eV": -0.76, "least_direct_gap_slope_with_log_volume_eV": -0.76, "hydrostatic_bulk_modulus_GPa": 42.0}, "structure": {"cell": {"a": 7.945, "c": 4.602}, "sites": [["Mg", "4a", 0, 0, 0], ["As", "8f", 0.4432, 0.25, 0.125]], "relaxed_in": "r²SCAN", "starting_structure": "a calculated one from the Alexandria database"}, "ground_state": {"method": "r²SCAN", "program": "dft", "energy_above_hull_meV_per_atom": 46, "band_gap_eV": 1.18, "magnetic_order": "none"}, "notes_on_the_results": {"notes": ["With 2% less and more volume (steps of 0.02 in ln V), and the shape and atoms relaxed, the pressure changes by +0.88 and −0.80 GPa, which is a bulk modulus of 42.0 GPa. Each 1% of volume changes a by 0.39% and c by 0.21%.", "The r²SCAN gap changes by +16 meV when squeezed and by −15 meV when stretched, so dE/d ln V is −0.76 eV and dE/dP is 18.1 meV per GPa.", "The gap stays direct, so the least direct gap has nearly the same slope.", "A slope of under 1 eV in the volume is within the method's error, so even its sign is unsure.", "The remaining notes are on the crystal's structure and ground state.", "Only estimates put some other structures of this formula higher, so one may still be lower. They rest on stored DFT results in the DFT code's r²SCAN+rVV10, shifted by a fit to the scale of the DFT code's r²SCAN. Only the shift depends on structures that a learned potential relaxed."]}, "run_times": {"this_property": ["r²SCAN relaxation in a fixed cell, 5 runs (6 atoms, 256 k-points): from 10 s (1 step) to 25 s (3 steps) on 4 vCPUs (AMD EPYC), summing to 89 s.", "r²SCAN single point with band energies, 3 runs (6 atoms, 81 k-points, bands at 34 k-points): 7 to 10 s each on 4 vCPUs (AMD EPYC), summing to 26 s.", "Together these used 7.7 vCPU-minutes."]}}